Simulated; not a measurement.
{"formula": "Cu2MgSnTe4", "space_group": "I-42m", "property": "point defect", "of": {"defect": "Cu vacancy"}, "method": {"name": "DD-RSH-CAM supercell at one k-point, with the atoms held where r²SCAN+rVV10 left them after a search in PBEsol, and corrected for its size", "program": "VASP 6.6.1, with our DFT code for the band gap and the permittivities, and pydefect 0.10.1 for the correction", "known_error": "This sort of defect wasn't checked systematically, but donors' levels deeper than 0.1 eV were 0.4 eV from measured ones on average, and anion vacancies' 0.2 eV."}, "notes": ["Those differ slightly, which adds to the error of any difference between the runs, and can by itself fail a check.", "A shallow level's depth isn't the hybrid's own, since the model takes its mass and permittivity from the study in r²SCAN.", "The remaining notes are on the crystal's structure and ground state.", "The ground state's two gaps alone don't show whether spin–orbit coupling has inverted the bands.", "r²SCAN+rVV10 puts Cu's and Ag's filled d levels too high, so such a compound's gap is typically 0.6 to 1.1 eV too narrow, and can close.", "With spin–orbit coupling a gap in r²SCAN+rVV10 is usually too narrow, unless the bands are inverted, so it needn't be nearer the real one than the gap without."], "caution": "Some of these results are doubtful; see the notes after them.", "structure": {"cell": {"a": 6.197, "c": 12.299}, "sites": [["Cu", "4d", 0, 0.5, 0.25], ["Mg", "2a", 0, 0, 0], ["Sn", "2b", 0, 0, 0.5], ["Te", "8i", 0.2497, 0.2497, 0.1405]], "relaxed_in": "r²SCAN+rVV10", "starting_structure": "a calculated one from the Open Quantum Materials Database"}, "values": {"host_band_gap_eV": 1.16, "stable_charges": [0, -1], "transition_levels": [{"charges": "0/-1", "above_valence_band_eV": 0.06, "below_conduction_band_eV": 1.11, "kind": "shallow acceptor"}]}, "ground_state": {"method": "r²SCAN+rVV10", "program": "our DFT code", "energy_above_hull_meV_per_atom": 28, "magnetic_order": "none"}, "notes_on_the_results": {"notes": ["Charges from +1 to −1 were calculated, in a supercell of 48 atoms whose images lie 11.6 Å apart. There, at one mean-value k-point, away from Γ, VASP relaxed six defect structures with PBEsol, and then, with r²SCAN+rVV10, the best at each charge that the defect held. A relaxation stops, often at its first step in the second functional, once it is predicted to gain under 4 meV more in the first or 8 meV in the second, and that gain is counted. One that runs out of steps may have up to 50 meV left. The size correction (after Kumagai and Oba) uses a static permittivity of 11.1 to 12.1 by axis, from our DFT code's perturbation theory with r²SCAN. That functional gives this crystal a direct gap of only 0.41 eV, so the permittivity is a rough one, from a coarse k-mesh that avoids the points of high symmetry.", "VASP then ran DD-RSH-CAM on two of the defect's structures and on the perfect cell, with the atoms held. Those are the states that were stable in r²SCAN or might become so, and the hybrid hasn't tested any other charge. The valence-band top is the perfect cell's highest level, moved by r²SCAN's step from its k-point to the true top, and the gap of 1.2 eV is DD-RSH-CAM's by our DFT code. These values leave out spin–orbit coupling, which narrows the ground state's gap by 0.16 eV. DD-RSH-CAM's share of exact exchange falls from 100% at short range to 8% at long range, which is the inverse of the crystal's electronic permittivity, and is half way between at 0.4 Å. In our tests DD-RSH-CAM gives Cu₂O its measured gap, but makes those of CuCl, CuBr and CuI 0.5 to 0.8 eV too wide.", "As the Fermi level rises through the gap, the defect's charge goes from 0 to −1. (0/−1) is shallow: no deeper state of its hole was found, and a hydrogen-like model with a calculated band mass of 0.53 free-electron masses binds it by roughly 0.055 eV. No positive state was found to be stable in the gap.", "Counting from the valence-band top, the study from r²SCAN+rVV10's energies, in HSE06's gap of 0.9 eV, has (0/−1) shallow, about 0.055 eV from the valence-band top by a hydrogen-like model.", "At a charge of −1, its 4 nearest Te (at first 2.57 Å away) move about 0.1 Å inwards.", "In DD-RSH-CAM some of the charge is in a band at a charge of 0, so that state is left out.", "These further numbers aren't settled. A state at a charge of 0 isn't counted, since some of the charge is in a band. If it is counted, then by DD-RSH-CAM's own states, at 0 and −1, (0/−1) lies 0.14 eV above the valence-band top. The energy of so spread a hole depends on the cell. At its one k-point, the perfect crystal's highest filled level lies 0.12 eV below the valence-band top, and the hole gains up to 0.14 eV by exchange with itself."]}, "run_times": {"this_property": ["Our DFT code, r²SCAN DFPT permittivity and Born charges with their ground state (8 atoms, 144 k-points, 10×10×10 k-mesh for the density and further k-points of its own for the field's response): 90 s on 16 vCPUs (AMD EPYC).", "Our DFT code, RPA@r²SCAN dielectric matrix at one q-point with its ground state (8 atoms, 4 k-points, 985 empty bands, 150 eV screening cutoff): 16 s on 16 vCPUs (AMD EPYC).", "Our DFT code, DD-RSH-CAM single point (8 atoms, 75 k-points): 39 s on 16 vCPUs (AMD EPYC).", "Our DFT code, DD-RSH-CAM's screened stand-in single point with band energies (8 atoms, 75 k-points, bands at 2 k-points): 1.9 min on 16 vCPUs (AMD EPYC).", "Our DFT code, r²SCAN single point, 2 runs (8 atoms): 11 s (144 k-points) and 16 s (36 k-points) on 4 vCPUs (AMD EPYC).", "Our DFT code, r²SCAN single point with band energies, 3 runs (8 atoms): from 10 s (75 k-points, bands at 4 k-points) to 23 s (5×5×5 k-mesh, bands at 61 k-points) on 4 vCPUs (AMD EPYC), summing to 47 s.", "Our DFT code, HSE06 single point with band energies (8 atoms, 75 k-points, bands at 2 k-points): 76 s on 16 vCPUs (AMD EPYC).", "Our DFT code, HSE06 single point (8 atoms, 75 k-points): 31 s on 16 vCPUs (AMD EPYC).", "Our DFT code, r²SCAN DFPT permittivity and Born charges with their ground state (8 atoms, 32 k-points): 6.8 min on 4 vCPUs (AMD EPYC).", "Our DFT code, r²SCAN DFPT Γ-point phonons with their ground state (8 atoms, 32 k-points): 30 min on 4 vCPUs (AMD EPYC).", "pydefect, finite-size charge corrections, 6 runs: 2 to 3 s each on 4 vCPUs, summing to 15 s.", "Its runs, timed or not, include those on the perfect crystal, and the semilocal search for the defect's structures."]}}